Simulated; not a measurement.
{"subject": "Diffusion of one Ni adatom on Ru(0001) under 1.5% of biaxial compression", "series": ["Adatoms on Ru(0001) under 1.5% of biaxial compression, in which the adatom changes", "Ni adatoms on Ru(0001), under strain, in which the biaxial strain changes"], "substrate": "The cell has Ru₆₄ and one adatom, in 10.62 × 10.62 Å at 60°, and is 21.9 Å high. It was cut from the hcp crystal (a = 2.697 Å in r²SCAN+rVV10, and r²SCAN+rVV10's c/a of 1.577), with close-packed rows along x, and its lowest 32 atoms are held. The clean slab was relaxed in each semilocal method, also from one random shake, which found nothing lower by over 0.02 eV. No other reconstruction was tried, whatever the real face does.", "method": {"r²SCAN+rVV10": "Plane-wave PAW in the DFT code, with a cutoff of 510 eV (the middle of a smooth one), 3 × 3 k-points centred on Γ, Gaussian smearing of 0.15 eV extrapolated to zero, and a dipole correction. Spin is collinear, with a free moment. Each site and saddle is converged to 0.03 eV/Å on DFT's own forces, and each saddle's DFT curvature along its path is negative or nearly zero, unless a doubt says otherwise. Forces had an SCF tolerance of 1e-6 eV an atom, which is looser than the default. Each energy had the default, and the program's search for lower electronic states.", "PBEsol": "Converged in the same way at its own lattice constant (-0.2%), with a cutoff of 420 eV. Its points began at r²SCAN+rVV10's, and it had no search of its own for other sites or paths.", "RPBE": "Converged in the same way at its own lattice constant (+1.4%), with a cutoff of 420 eV. Its points began at r²SCAN+rVV10's, and it had no search of its own for other sites or paths.", "search": "The learned potential PET-OMat-S v1.0.0, corrected to this case's 11 r²SCAN+rVV10 points, proposed the structures. From 6 unlike places it found 2 sites and traced 2 paths between sites, and 4 exchanges with one surface atom, of which DFT followed the lowest if it came within about 0.6 eV of the hops. Every energy here is DFT's, but which sites a saddle joins, and the stability of each point in other directions, rest on that corrected potential. An exchange that DFT didn't follow can still end far below the adatom's lowest site.", "left_out": "The energies have no zero-point or thermal part, and no spin–orbit coupling. The cell is neutral, and the surface has no defects but those named."}, "known_errors": ["No measurement on a strained, capped, alloyed or partly covered metal was compared. Against 87 measured barriers on flat faces, mostly of metals, r²SCAN+rVV10's median error is 26% (0.08 eV), more often too high than too low, which misses our mark of 20%. Between cases that share an adatom or a substrate and differ by over 0.1 eV, it has the right order in 169 of 186 pairs, with a mean error of 47% of the mean difference. The measurements have errors too, and those of different laboratories sometimes differ severalfold. On the 67 that all three have, the median errors are 25% in r²SCAN+rVV10, 26% in PBEsol and 19% in RPBE.", "Against 26 measured adsorption energies of metal atoms, nearly all on metals, r²SCAN+rVV10's median error is 26% (0.53 eV; always guessing the measured median gives 15%), and it binds too strongly in 21. That misses our mark of 10%.", "A harder search from other starts, begun on another potential, was made for 24 random cases of this sort. It changed none of 31 barriers by over 0.03 eV, and 2 more had a value in only one of the searches. Rearranged structures are only met by chance, and it met one over 0.1 eV below the usual search's lowest in 1 of those cases. In one its lowest site was 1.6 eV (20%) higher.", "In 15 random cases on flat metals, two more layers with a finer k-mesh and more vacuum changed barriers by a mean of 0.01 eV (2% of their mean size) and at most 0.03 eV, and adsorption energies by a mean of 0.04 eV (1% or less of their mean size) and at most 0.14 eV. In 1 case the larger cell gave no barrier. In one more the two cells' lowest sites were unlike structures, 2.8 eV apart.", "In 11 random cases on flat metals, a wider cell changed barriers by a mean of 0.01 eV (3% of their mean size) and at most 0.07 eV, and adsorption energies by a mean of 0.04 eV (1% of their mean size) and at most 0.11 eV. In one more the two cells' lowest sites were unlike structures, 1.1 eV apart."], "meanings": "An adsorption energy is from the clean slab and the free atom, and is negative where the atom binds. A barrier for hopping is the highest saddle on the lowest route that was found from the adatom's lowest site to a copy of it, less that site's energy. A structure counts as rearranged, and not as a site, if an atom of the slab has left its place, or if the adatom lies over 2 Å below where it would touch the slab from above (by covalent radii).", "energies_eV": {"barrier for hopping, in the easiest direction": {"r²SCAN+rVV10": 0.229, "PBEsol": 0.233, "RPBE": 0.201}, "adsorption energy": {"r²SCAN+rVV10": -3.997, "PBEsol": -4.684, "RPBE": -3.567}}, "agreement_between_methods": ["The barrier for hopping spans 0.032 eV among these 3 methods, or 14% of their mean size.", "The adsorption energy spans 1.117 eV among these 3 methods, or 27% of their mean size.", "They agree on the sign of each energy that more than one of them gives."], "rates_per_second": {"about": "At 25, 100, 250 and 400 °C, for crossing one copy of that saddle from the site that its barrier counts from, by transition-state theory with no tunnelling or recrossing. Every method takes r²SCAN+rVV10's prefactors, which treat the adatom alone, on a held slab, as a quantum harmonic oscillator. The prefactors haven't been checked against measurements, and an error of 0.1 eV in a barrier changes a rate 49-fold at 25 °C and 5.6-fold at 400 °C.", "hopping, in the easiest direction": {"prefactor": "3.5e12, 3.5e12, 3.5e12, 3.5e12 (from vibrations of 3.4, 3.4 and 6.5 THz at the site, and 3.6 and 5.9 THz across the saddle)", "r²SCAN+rVV10": "4.8e8, 2.8e9, 2.2e10, 6.7e10", "PBEsol": "4.1e8, 2.5e9, 2.0e10, 6.3e10", "RPBE": "1.4e9, 6.8e9, 4.0e10, 1.1e11", "fastest_over_slowest": "3.5, 2.7, 2, 1.7"}}, "routes_in_r²SCAN+rVV10": {"barrier for hopping, in the easiest direction": "Routes of this height span the whole plane. On the corrected potential one of them has 2 moves, of 1.5 and 1.5 Å, and advances by (1.3, -2.3) Å."}, "sites_and_saddles_in_r²SCAN+rVV10": {"lowest site": {"place": "an hcp hollow (above an atom of the second layer)", "nearest_neighbours_A": "3 Ru at 2.38", "height_over_the_clean_slab's_outermost_atom_A": 1.79, "most_displaced_atom_of_the_slab": "Ru, by 0.07 Å", "adatom's_Bader_charge_e": 0.05, "adatom's_Hirshfeld_moment_muB": 0.51, "cell's_moment_muB": 0.67, "change_in_the_work_function_eV": -0.35, "atoms_around_the_adatom_A": "Ni 0.00 0.00 0.00; Ru 0.00 1.60 -1.76; Ru -1.39 -0.80 -1.76; Ru 1.39 -0.80 -1.76; Ru 2.66 1.54 -1.79; Ru 0.00 -3.07 -1.79; Ru -2.66 1.54 -1.79; Ru 0.00 0.00 -3.87"}, "saddle of the hop": {"energy_over_the_lowest_site_eV": 0.229, "place": "a bridge", "nearest_neighbours_A": "2 Ru at 2.36", "height_over_the_clean_slab's_outermost_atom_A": 1.9, "most_displaced_atom_of_the_slab": "Ru, by 0.07 Å", "adatom's_Bader_charge_e": 0.11, "adatom's_Hirshfeld_moment_muB": 0.96, "cell's_moment_muB": 1.18, "change_in_the_work_function_eV": -0.46, "adatom's_rough_share_of_the_motion_along_the_path": 0.98, "atoms_around_the_adatom_A": "Ni 0.00 0.00 0.00; Ru 0.77 1.17 -1.90; Ru -0.63 -1.25 -1.90; Ru -1.89 1.09 -1.85; Ru 2.06 -1.19 -1.87; Ru -0.58 3.41 -1.90; Ru -3.24 -1.20 -1.90; Ru 3.41 1.10 -1.90; Ru 0.75 -3.51 -1.90; Ru 0.75 -0.43 -3.99"}, "other site 1": {"energy_over_the_lowest_site_eV": 0.172, "place": "an fcc hollow (above no atom of the second layer)", "nearest_neighbours_A": "3 Ru at 2.42", "height_over_the_clean_slab's_outermost_atom_A": 1.89, "most_displaced_atom_of_the_slab": "Ru, by 0.04 Å", "adatom's_Bader_charge_e": 0.08, "adatom's_Hirshfeld_moment_muB": 0.68, "cell's_moment_muB": 0.85, "change_in_the_work_function_eV": -0.4, "atoms_around_the_adatom_A": "Ni 0.00 0.00 0.00; Ru 0.00 -1.56 -1.85; Ru 1.35 0.78 -1.85; Ru -1.35 0.78 -1.85; Ru 2.65 -1.53 -1.88; Ru -2.66 -1.53 -1.88; Ru 0.00 3.07 -1.88"}}, "clean_surface": {"work_function_eV": {"r²SCAN+rVV10": 5.23, "PBEsol": 5.25, "RPBE": 4.91}, "top_layer's_d_band_centre_from_the_Fermi_level_eV": {"r²SCAN+rVV10": {"Ru": -1.63}}}, "free_atom": {"moment_muB": {"r²SCAN+rVV10": 2.0, "PBEsol": 2.0, "RPBE": 2.0}}, "run_times": ["r²SCAN+rVV10 relaxation of a bulk metal in the DFT code (2 atoms): 12 s on 8 vCPUs (AMD EPYC).", "r²SCAN+rVV10 relaxation of a clean slab (64 atoms): 849 s on 16 vCPUs (AMD EPYC).", "search for sites and paths on the learned potential PET-OMat-S v1.0.0 (65 atoms): 102 s on 8 vCPUs (Intel Xeon).", "r²SCAN+rVV10 single points that steer the search in the DFT code, 2 runs (65 atoms): 321 to 475 s each on 16 vCPUs (AMD EPYC, Intel Xeon).", "search for sites and paths on the learned potential PET-OMat-S v1.0.0, corrected to the DFT points so far, 2 runs (65 atoms): 102 to 133 s each on 8 vCPUs (AMD EPYC).", "r²SCAN+rVV10 points that settle a minimum, and its search for lower states, in the DFT code, 2 runs (65 atoms): 942 to 983 s each on 16 vCPUs (AMD EPYC).", "r²SCAN+rVV10 points that settle a saddle, and its search for lower states, in the DFT code (65 atoms): 2,795 s on 16 vCPUs (Intel Xeon).", "r²SCAN+rVV10 single point of a clean slab, with the search for lower states, in the DFT code (64 atoms): 1,737 s on 16 vCPUs (Intel Xeon 6975P-C).", "r²SCAN+rVV10 states of a free atom in the DFT code (1 atoms): 150 s on 8 vCPUs (AMD EPYC).", "r²SCAN+rVV10 single points for the adatom's vibrations in the DFT code, 2 runs (65 atoms): 1,522 to 1,808 s each on 16 vCPUs (AMD EPYC 9755).", "PBEsol relaxation of a bulk metal in the DFT code (2 atoms): 8 s on 8 vCPUs (AMD EPYC).", "PBEsol relaxation of a clean slab, 2 runs (64 atoms): 26 to 295 s each on 16 vCPUs (AMD EPYC).", "PBEsol single point of a clean slab, with the search for lower states, in the DFT code (64 atoms): 287 s on 16 vCPUs (AMD EPYC).", "PBEsol states of a free atom in the DFT code (1 atoms): 58 s on 8 vCPUs (AMD EPYC).", "PBEsol points that settle a minimum, and its search for lower states, in the DFT code, 2 runs (65 atoms): 440 to 506 s each on 16 vCPUs (Intel Xeon).", "PBEsol points that settle a saddle, and its search for lower states, in the DFT code (65 atoms): 534 s on 16 vCPUs (AMD EPYC).", "RPBE relaxation of a bulk metal in the DFT code (2 atoms): 8 s on 8 vCPUs (AMD EPYC).", "RPBE relaxation of a clean slab, 2 runs (64 atoms): 19 to 280 s each on 16 vCPUs (AMD EPYC).", "RPBE single point of a clean slab, with the search for lower states, in the DFT code (64 atoms): 216 s on 16 vCPUs (AMD EPYC).", "RPBE states of a free atom in the DFT code (1 atoms): 18 s on 8 vCPUs (AMD EPYC).", "RPBE points that settle a minimum, and its search for lower states, in the DFT code, 2 runs (65 atoms): 273 to 891 s each on 16 vCPUs (AMD EPYC, Intel Xeon).", "RPBE points that settle a saddle, and its search for lower states, in the DFT code (65 atoms): 512 s on 16 vCPUs (Intel Xeon)."]}